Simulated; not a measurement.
{"guest": "W", "face": "NiSi(111)", "about": "W in place of Ni, from the face inwards. That bears on whether it gathers at the face of a growing film of NiSi, or is buried in it. The face was cut from the crystal with a = 5.16, b = 3.36, c = 5.60 Å, with Ni and Si outermost.", "method": "Plane-wave PAW DFT in VASP 6.6.1, with its usual datasets at 450 eV. rev-vdW-DF2 made the structures, from the proposals of the learned potential PET-MAD. RPBE, BEEF-vdW and r²SCAN+rVV10 are single points on those, with all lengths scaled to each one's own lattice. The face is an ideal one, in a small cell with no other defect, and energies are electronic unless they say otherwise. The slab is Ni36Si40, 10.7 Å thick with its lowest 26 atoms held, in a cell of 0.77 nm² by 24.3 Å. Its k-mesh is 2×3 shifted for structures and 4×5 shifted for energies, which are extrapolated from a Gaussian smearing of 0.2 eV, and have a dipole correction. The slab's runs have no spin, and each state was tested for a magnet from one start in rev-vdW-DF2. As the clean slab relaxed, an atom moved by 0.33 Å from the ideal cut. Against rev-vdW-DF2's, lengths are +1.0% in RPBE, +0.5% in BEEF-vdW, -0.8% in r²SCAN+rVV10. The guest is counted from solid W, and the atom that it replaces from ferromagnetic solid Ni, which needn't be in equilibrium with this compound.", "search": "One Ni atom was replaced in each of 4 of its planes. At each site, PET-MAD relaxed 32 starts up to 1.5 Å off the site, and DFT the lowest one or two that stayed within 2.4 Å of it and left the other atoms on theirs. Any structure in which whole planes of the film had slid was set aside, even if lower, since these values are for the unfaulted film. The guest may be lower between the atoms, on top of the face, or where a neighbour has filled the site, none of which is sought here, and nor is any barrier.", "known_errors": ["Our check against measurements, mostly quoted ones, had only lone atoms in pure metals, with no halogen and only two on a lattice site. It added the interstitials' zero-point energies. For the deepest H's energy against the enthalpy of solution in the bulk, in 14 cases (H), rev-vdW-DF2 was off by a mean 0.11 eV (24% of their mean size), and by 21% in the changes between them, which met our mark. The first figure is 42% in RPBE, 52% in BEEF-vdW and 23% in r²SCAN+rVV10. For the face's state against the deepest, beside the enthalpy of segregation, in 15 cases (C, S, Si and H), rev-vdW-DF2 was off by a mean 0.29 eV (23% of their mean size), and by 56% in the changes between them, which missed our mark. The first figure is 25% in RPBE, 25% in BEEF-vdW and 30% in r²SCAN+rVV10. Those on a lattice site were off by 0.70 eV (50%) and 0.75 eV (79%), against measurements that we had marked beforehand as weak.", "In random samples, the differences between a case's states and tops moved by a mean 0.01 eV (1% of their mean size) and at most 0.10 eV, in 174 cases, with two more k-points each way in rev-vdW-DF2. Lone atoms' formation energies then moved by a mean 0.01 eV (1% of their mean size) and at most 0.14 eV, in 171 cases. The Bader charges' grid wasn't tested.", "Our DFT code, a second code with its own datasets, differed on the energies between states and tops by a mean 0.02 eV (1% of their mean size) and at most 0.14 eV, in 122 cases, and in r²SCAN+rVV10 by a mean 0.02 eV (1% of their mean size) and at most 0.15 eV, in 122 cases. It didn't repeat the formation energies.", "On lattice sites, a larger slab moved those differences in rev-vdW-DF2 by a mean 0.11 eV (13% of their mean size) and at most 0.53 eV, in 18 cases, and the formation energies by a mean 0.09 eV (5% of their mean size) and at most 0.59 eV, in 20 cases.", "Between the atoms, a larger slab moved those differences in rev-vdW-DF2 by a mean 0.08 eV (4% of their mean size) and at most 0.37 eV, in 9 cases, and the formation energies by a mean 0.05 eV (4% of their mean size) and at most 0.20 eV, in 9 cases.", "With three times the starts, on the same potential, 1 of 119 states and 1 of 15 tops were new or over 0.05 eV lower."], "sites": [{"site_under_the_outermost_atoms_Å": 0.3, "the_guest_lies": "beside or over the vacancy, rather than in it", "formation_energy_eV": {"rev-vdW-DF2": 1.94, "RPBE": 1.77, "BEEF-vdW": 1.76, "r²SCAN+rVV10": 1.93, "range": "0.18 eV, 10% of their mean size", "signs": "agree"}, "energy_over_that_at_4.0_Å_eV": {"rev-vdW-DF2": 0.03, "RPBE": -0.02, "BEEF-vdW": -0.04, "r²SCAN+rVV10": -0.1, "range": "0.13 eV, of values near zero", "signs": "too near zero to tell"}, "in_rev-vdW-DF2": {"move_off_the_site_Å": 1.47, "height_over_the_clean_face's_outermost_atoms_Å": -0.67, "nearest_neighbours_Å": {"Si": [2.39, 2.44, 2.48, 2.52, 2.7], "Ni": [2.68, 2.76, 2.82]}, "bader_charge_e": 0.14, "largest_move_of_a_film_atom_Å": 0.99, "it_and_its_neighbours_Å": "W 0.00 0.00 -0.67; Si 0.86 1.24 -2.52; Si -2.15 0.69 0.24; Si 1.67 -1.75 -0.11; Si 2.42 0.67 -0.50; Ni -0.13 -2.57 -1.41; Si -0.67 -1.00 -3.09; Ni -1.55 1.14 -2.65; Ni -2.41 -1.13 -1.61"}}, {"site_under_the_outermost_atoms_Å": 0.5, "the_guest_lies": "in the site", "formation_energy_eV": {"rev-vdW-DF2": 2.26, "RPBE": 2.17, "BEEF-vdW": 2.21, "r²SCAN+rVV10": 2.3, "range": "0.13 eV, 6% of their mean size", "signs": "agree"}, "energy_over_that_at_4.0_Å_eV": {"rev-vdW-DF2": 0.36, "RPBE": 0.39, "BEEF-vdW": 0.41, "r²SCAN+rVV10": 0.27, "range": "0.14 eV, 39% of their mean size", "signs": "agree"}, "in_rev-vdW-DF2": {"move_off_the_site_Å": 0.19, "height_over_the_clean_face's_outermost_atoms_Å": -0.41, "nearest_neighbours_Å": {"Si": [2.42, 2.46, 2.47, 2.54, 2.54], "Ni": [2.71, 2.75, 2.79]}, "bader_charge_e": 0.17, "largest_move_of_a_film_atom_Å": 0.55, "it_and_its_neighbours_Å": "W 0.00 0.00 -0.41; Si -1.03 2.14 0.04; Si 0.10 0.72 -2.76; Si 0.24 -2.46 -0.39; Si 2.35 0.92 -0.14; Si -2.53 0.21 -0.49; Ni 2.29 -1.42 -0.17; Ni 0.06 -1.60 -2.66; Ni 1.00 2.41 -1.38"}}, {"site_under_the_outermost_atoms_Å": 1.7, "the_guest_lies": "in the site", "formation_energy_eV": {"rev-vdW-DF2": 1.83, "RPBE": 1.7, "BEEF-vdW": 1.75, "r²SCAN+rVV10": 1.95, "range": "0.25 eV, 14% of their mean size", "signs": "agree"}, "energy_over_that_at_4.0_Å_eV": {"rev-vdW-DF2": -0.07, "RPBE": -0.08, "BEEF-vdW": -0.05, "r²SCAN+rVV10": -0.08, "range": "0.03 eV, of values near zero", "signs": "agree"}, "in_rev-vdW-DF2": {"move_off_the_site_Å": 0.19, "height_over_the_clean_face's_outermost_atoms_Å": -1.54, "nearest_neighbours_Å": {"Si": [2.42, 2.43, 2.44, 2.48, 2.48, 2.51], "Ni": [2.67, 2.72, 2.8, 2.84]}, "bader_charge_e": -0.01, "largest_move_of_a_film_atom_Å": 0.32, "it_and_its_neighbours_Å": "W 0.00 0.00 -1.54; Si 1.76 0.20 -3.19; Si -1.85 1.03 -0.35; Si 1.07 1.82 -0.31; Si -1.31 1.67 -2.82; Si 0.48 -1.63 0.27; Si -1.69 -1.62 -2.45; Ni -1.87 -1.35 -0.20; Ni 2.39 -1.29 -1.30; Ni 0.10 -1.43 -3.96; Ni 0.97 2.43 -2.66"}}, {"site_under_the_outermost_atoms_Å": 4.0, "the_guest_lies": "in the site", "formation_energy_eV": {"rev-vdW-DF2": 1.91, "RPBE": 1.78, "BEEF-vdW": 1.8, "r²SCAN+rVV10": 2.03, "range": "0.25 eV, 13% of their mean size", "signs": "agree"}, "in_rev-vdW-DF2": {"move_off_the_site_Å": 0.24, "height_over_the_clean_face's_outermost_atoms_Å": -3.79, "nearest_neighbours_Å": {"Si": [2.39, 2.45, 2.45, 2.48, 2.5, 2.53], "Ni": [2.7, 2.74, 2.75, 2.83]}, "bader_charge_e": 0.03, "largest_move_of_a_film_atom_Å": 0.25, "it_and_its_neighbours_Å": "W 0.00 0.00 -3.79; Si -1.83 -0.33 -2.29; Si 1.74 1.57 -3.10; Si 1.37 -1.75 -2.75; Si -0.59 1.36 -5.78; Si -0.81 -1.85 -5.27; Si 1.70 -1.08 -5.33; Ni -2.37 1.21 -4.24; Ni -0.05 1.45 -1.46; Ni 1.77 1.25 -5.49; Ni -0.95 -2.52 -2.93"}}], "run_times": ["rev-vdW-DF2 single points on a crystal at several volumes in VASP, 3 runs (1 to 8 atoms): 356 to 1,259 s each on 16 vCPUs (AMD EPYC).", "RPBE single points on a crystal at several volumes in VASP, 3 runs (1 to 8 atoms): 21 to 200 s each on 16 vCPUs (AMD EPYC).", "BEEF-vdW single points on a crystal at several volumes in VASP, 3 runs (1 to 8 atoms): 228 to 592 s each on 16 vCPUs (AMD EPYC, Intel Xeon).", "r²SCAN+rVV10 single points on a crystal at several volumes in VASP, 3 runs (1 to 8 atoms): 94 to 719 s each on 16 vCPUs (AMD EPYC).", "a search with the learned potential PET-MAD, 6 runs (76 atoms): 60 to 132 s each on 16 vCPUs (AMD EPYC).", "rev-vdW-DF2 relaxation of a slab in VASP, with the learned potential PET-MAD choosing the steps, 8 runs (76 atoms): 549 to 1,142 s each on 16 vCPUs (AMD EPYC, Intel Xeon).", "rev-vdW-DF2 single point on a slab in VASP, with Bader's charges by critic2, 6 runs (76 atoms): 647 to 1,110 s each on 16 vCPUs (AMD EPYC).", "RPBE, BEEF-vdW and r²SCAN+rVV10 single points on a slab in VASP, 5 runs (76 atoms): 3,671 to 4,780 s each on 16 vCPUs (AMD EPYC, Intel Xeon).", "rev-vdW-DF2 test for spin in VASP, 5 runs (76 atoms): 2,910 to 4,757 s each on 16 vCPUs (AMD EPYC, Intel Xeon)."]}